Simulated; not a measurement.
{"molecule": "As(NH2)", "what": "The cross section and rate for the ionisation of amidoarsenic by electrons, with its polarisability, in the gas", "formula": "H2AsN", "ligands": {"NH2": "amido"}, "about": "Each species is calculated as one molecule in vacuum, in its lowest form found. Molecules are chosen to fill series, and some have never been made.", "series": ["The ions of M(NH2), in the gas", "The ions of AsX, in the gas", "The ions of AsHₙ(NH2), in the gas", "The ions of As(NH2)ₙ, in the gas"], "method": {"structure": "The lowest form found of the neutral, a triplet, from starts that the learned potential OrbMol-v2 proposed. It was relaxed in ωB97X-D3(BJ), in PySCF.", "cross_section": "The binary-encounter-Bethe (BEB) model of Kim and Rudd (Phys. Rev. A 50, 3954), a formula with no fitted constant, on the binding and kinetic energies of Hartree–Fock orbitals from PySCF 2.15.1. Those are in def2-TZVP. The level with the largest share (96%) of the orbital that ωB97X-D3(BJ)'s ion lacks is moved to ωB97M-V's vertical ionisation energy, as is any that lies above that, and the others keep Hartree–Fock's energies, which are often too deep. The rates depend strongly on those levels, so they're rougher than the peak. It's the total over all the ions that a collision gives, but leaves out excitation followed by autoionisation. Orbitals of like energies are listed together. Atoms beyond Ne have that basis uncontracted, and SBKJC core potentials, after Huo and Kim (Chem. Phys. Lett. 319, 576). Ionisation from those cores is left out.", "on_G₀W₀'s_levels": "The same sum, on ωB97X-D3(BJ)'s orbitals in that basis, with their binding energies from PySCF's G₀W₀ (density-fitted, by analytic continuation), and with no level moved. Each estimates a band of the photoelectron spectrum, without spin–orbit coupling, though beyond about 20 eV a real band often breaks up into satellites. Levels that DFT puts deeper than 40 eV only keep DFT's energies, and are marked so. A level's make-up is Löwdin's, in the free atoms' orbitals. Each spin has levels of its own, which only roughly stand for the ion's multiplets.", "dipole_and_polarisability": "ωB97M-V without its VV10 term, in PySCF, with all electrons in x2c-TZVPPall and diffuse functions. The polarisability is the electronic part alone, from the dipole in small static fields."}, "checks_against_measurements": ["On 13 measured peak cross sections of main-group molecules (etchants, CO2 and halides of Si, Ga, Ge and Sn), BEB on Hartree–Fock's levels is off by a mean of 1.54 Å² (20.6%), and it misses the limits that were set beforehand (20% in values, 50% in their differences, and 85% of those with the right sign). Its mean signed error is -9.8%, and its largest is 3.71 Å². Its differences between related molecules are 38% off, and 10 of the 11 that are clearly not zero have the right sign. On those 13, BEB on G₀W₀'s levels is off by 22.7%, and misses the limits too. On 7 more (alcohols, oxides of nitrogen and C2H2), which are too few to judge, the two are off by 12.5% and 20.6%, or 16.1% and 19.5% with a rough value for SiMe4.", "The rates, and the cross sections away from the peak, aren't checked.", "On 240 measured photoelectron bands up to 20 eV, of 50 small closed-shell molecules with no metal (matched in order), G₀W₀ is off by a mean of 0.24 eV (1.6%) and at most 1.0 eV, which passes the limit of 3% that was set beforehand. On 58 measured first bands of closed shells, many with heavy atoms, G₀W₀ is off by a mean of 0.15 eV (1.3%) and at most 0.5 eV, which passes the limit of 3% that was set beforehand. Radicals' aren't checked.", "On 16 measured polarisabilities (of hydrides, halides, three metallocenes and OsO4), ωB97M-V is off by a mean of 0.31 Å³ (3.6%), which passes the limit of 6% that was set beforehand, as do its trends. It had no case like this one, so this counts as unchecked."], "doubts": ["Some of these results are doubtful; see the notes after them."], "vertical_ionisation_energy_eV": {"ωB97M-V": 7.77, "PBE0-D3(BJ)": 7.87, "r²SCAN-D4": 7.89, "B2GP-PLYP-D3(BJ)": 7.77, "CCSD(T)": 7.77}, "Hartree–Fock_orbitals_[binding_eV,kinetic_eV,electrons]": [[8.4, 22.2, 1, "moved to the ionisation energy"], [9.4, 14.8, 1], [11.0, 33.9, 1], [12.5, 26.8, 1], [12.5, 32.8, 1], [14.1, 32.4, 1], [17.7, 35.0, 1], [18.1, 34.5, 1], [18.7, 23.2, 1], [21.9, 17.8, 1], [31.0, 46.9, 2], [423.2, 601.9, 2]], "BEB_cross_section_Å²": {"8 eV": 0.0334, "10 eV": 0.412, "12 eV": 0.969, "15 eV": 1.96, "20 eV": 3.4, "30 eV": 5.29, "50 eV": 6.57, "70 eV": 6.66, "100 eV": 6.26, "200 eV": 4.74, "500 eV": 2.69, "1000 eV": 1.61}, "its_peak": {"eV": 62, "Å²": 6.69}, "BEB_rate_coefficient_for_Maxwellian_electrons_m³_per_s": {"kT = 2 eV": {"value": 5.1e-16, "with_the_methods'_highest_and_lowest_ionisation_energies": [4.8e-16, 5.1e-16]}, "kT = 3 eV": {"value": 2.9e-15, "with_the_methods'_highest_and_lowest_ionisation_energies": [2.8e-15, 2.9e-15]}, "kT = 5 eV": {"value": 1.4e-14, "with_the_methods'_highest_and_lowest_ionisation_energies": [1.4e-14, 1.4e-14]}, "kT = 10 eV": {"value": 5.8e-14, "with_the_methods'_highest_and_lowest_ionisation_energies": [5.7e-14, 5.8e-14]}}, "on_G₀W₀'s_levels": {"G₀W₀_levels_[binding_eV,kinetic_eV,electrons,make-up]": [[7.9, 23.2, 1, "76% As 4p, 22% N 2p"], [9.0, 14.9, 1, "96% As 4p"], [10.4, 35.2, 1, "79% N 2p"], [11.5, 33.6, 1, "70% N 2p, 26% As 4p"], [12.3, 28.8, 1, "34% N 2p, 29% As 4s"], [13.3, 32.1, 1, "44% N 2p, 27% As 4p"], [17.0, 35.5, 2, "65% N 2p, 30% H 1s"], [17.9, 21.4, 1, "54% As 4s, 39% N 2p"], [19.1, 18.7, 1, "66% As 4s, 27% N 2p"], [27.1, 47.4, 2, "60% N 2s, 26% H 1s"], [392.1, 601.4, 2, "100% N 1s", "DFT's"]], "BEB_cross_section_Å²": {"8 eV": 0.0189, "10 eV": 0.446, "12 eV": 1.08, "15 eV": 2.17, "20 eV": 3.73, "30 eV": 5.77, "50 eV": 7.1, "70 eV": 7.17, "100 eV": 6.72, "200 eV": 5.07, "500 eV": 2.86, "1000 eV": 1.71}, "its_peak": {"eV": 62, "Å²": 7.21}, "BEB_rate_coefficient_for_Maxwellian_electrons_m³_per_s": {"kT = 2 eV": 5.5e-16, "kT = 3 eV": 3.2e-15, "kT = 5 eV": 1.5e-14, "kT = 10 eV": 6.3e-14}, "agreement": "Its first level, at 7.86 eV, is 1% above ωB97M-V's vertical ionisation energy. Its peak is 8% above that on Hartree–Fock's levels, and its rate at kT = 3 eV is 9% above theirs."}, "in_ωB97M-V": {"dipole_moment_D": 1.34, "mean_polarisability_Å³": 6.43}, "atoms_in_ωB97X-D3(BJ)_Å": "As 0.000 0.000 0.000; N -0.366 0.287 -1.771; H -0.166 -0.473 -2.406; H -1.256 0.714 -1.989", "notes_on_the_results": {"doubts": ["The singlet of As(NH2) lies too close to its triplet to be sure of its spin."]}, "run_times": ["ωB97X-D3(BJ) relaxations of a neutral species, with its vibrations, and its single points in four functionals and with spin–orbit coupling, and its ions at that structure, its Hartree–Fock orbitals and its dipole in small fields, in PySCF (4 atoms): 157 s on 4 vCPUs (AMD EPYC).", "ωB97X-D3(BJ) single points of a neutral and its cation, with the neutral's Hartree–Fock orbitals and G0W0 levels, in PySCF (4 atoms): 17 s on 4 vCPUs (AMD EPYC)."]}